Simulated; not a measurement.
{"formula": "YBiO2S", "space_group": "P3m1", "property": "elastic stiffness", "method": {"name": "r²SCAN, from the stresses under strains of about 1% with the atoms relaxed, at 0 K", "program": "dft", "known_error": "In our tests of r²SCAN on semiconductors and insulators without moments, the bulk modulus was typically 6% from the measured one (167 crystals), and the shear modulus 4%, mostly too high (57)."}, "notes": ["The constants are the independent ones, in Voigt's notation, with x along a and y in the plane of a and b.", "The first three moduli are a polycrystal's, as Hill's means of Reuss's and Voigt's bounds, and they give the sound speeds and the Debye temperature. The hydrostatic bulk modulus is a single crystal's, in the limit of zero pressure. The minimum conductivity is Cahill's estimate of what vibrations alone would carry in the same solid fully disordered, at high temperature, and isn't the crystal's.", "An elastically stable crystal can still have unstable vibrations.", "The values leave out spin–orbit coupling.", "The remaining notes are on the crystal's structure and ground state.", "Without spin–orbit coupling, the gap in r²SCAN of a compound of Pb, Bi or Po can be far wider than the real one, as it is in PbTe and Bi₂Te₃.", "With spin–orbit coupling a gap in r²SCAN is usually too narrow, so it needn't be nearer the real one than the gap without."], "values": {"bulk_modulus_GPa": 114, "shear_modulus_GPa": 54.6, "young_modulus_GPa": 141, "poisson_ratio": 0.29, "elastically_stable": true, "elastic_constants_GPa": {"C11": 174, "C12": 82.6, "C13": 81.3, "C33": 190, "C44": 66.8, "C14": -1.6}, "density_g_per_cm3": 6.88, "hydrostatic_bulk_modulus_GPa": 114, "bulk_modulus_bounds_GPa": [114, 114], "shear_modulus_bounds_GPa": [53.8, 55.4], "universal_anisotropy_index": 0.15, "bulk_over_shear_modulus": 2.09, "young_moduli_along_x_y_z_GPa": [123, 123, 139], "linear_compressibilities_along_x_y_z_per_TPa": [3.05, 3.05, 2.65], "longitudinal_sound_speed_km_per_s": 5.21, "transverse_sound_speed_km_per_s": 2.82, "mean_sound_speed_km_per_s": 3.14, "debye_temperature_K": 361, "minimum_lattice_thermal_conductivity_W_per_m_K": 0.9}, "structure": {"cell": {"a": 3.868, "c": 6.74}, "sites": [["Y", "1a", 0, 0, 0], ["Bi", "1b", "1/3", "2/3", 0.4373], ["O", "1a", 0, 0, 0.3376], ["O", "1b", "1/3", "2/3", 0.0901], ["S", "1c", "2/3", "1/3", 0.733]], "relaxed_in": "r²SCAN", "starting_structure": "a calculated one from the Open Quantum Materials Database"}, "ground_state": {"method": "r²SCAN", "program": "dft", "energy_above_hull_meV_per_atom": 61, "magnetic_order": "none"}, "run_times": {"this_property": ["r²SCAN relaxation in a fixed cell for the elastic constants, 5 runs (5 atoms, 243 k-points): from 7 s (1 step) to 23 s (5 steps) on 4 vCPUs (AMD EPYC), summing to 95 s."]}}